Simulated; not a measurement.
{"formula": "Na3TlO2", "space_group": "Pnma", "property": "infrared spectrum", "method": {"name": "r²SCAN, from the harmonic vibrations at Γ and the Born charges", "program": "dft", "known_error": "In our tests of r²SCAN on 200 measured infrared and Raman lines of 41 crystals, half of the frequencies were within 1.6% and nine in ten within 7%, soft ones worst, but no intensity was compared with a measurement."}, "notes": ["By symmetry, the optical modes are 9Ag + 6B1g + 9B2g + 6B3g, seen in Raman spectra alone; 11B1u + 8B2u + 11B3u, seen in infrared spectra alone; and 9Au, seen in neither.", "Only a few kinds of bond are examined in naming a mode's motion, so it may also stretch others.", "The lines are at their harmonic, transverse frequencies. Stability away from Γ wasn't calculated. Intensities are areas, averaged over directions and for a mole of the formula as it's written. A relative one has the largest as 100, and is null where symmetry forbids the line. Brackets give the direction of the field that is absorbed. Only the main shares of the kinetic energy are given.", "The values leave out spin–orbit coupling.", "The remaining notes are on the crystal's structure and ground state.", "The gap in r²SCAN is typically 20 to 30% too narrow, by our tests."], "values": {"infrared_active_lines": 30, "strongest_line_cm-1": 284, "its_intensity_km_per_mol": 688, "total_intensity_km_per_mol": 2865, "highest_polar_longitudinal_frequency_cm-1": 482, "lines": [{"frequency_cm-1": 52, "symmetry": "Au", "relative_intensity": null, "raman_active": false, "kinetic_energy": "Tl 89%"}, {"frequency_cm-1": 58, "symmetry": "B3u (∥ a)", "relative_intensity": 0, "raman_active": false, "kinetic_energy": "Tl 78%, Na 15%"}, {"frequency_cm-1": 64, "symmetry": "Ag", "relative_intensity": null, "raman_active": true, "kinetic_energy": "Tl 81%"}, {"frequency_cm-1": 67, "symmetry": "B1u (∥ c)", "relative_intensity": 0, "raman_active": false, "kinetic_energy": "Tl 95%"}, {"frequency_cm-1": 73, "symmetry": "B3g", "relative_intensity": null, "raman_active": true, "kinetic_energy": "Tl 74%, Na 20%"}, {"frequency_cm-1": 77, "symmetry": "B2g", "relative_intensity": null, "raman_active": true, "kinetic_energy": "Tl 96%"}, {"frequency_cm-1": 87, "symmetry": "B1g", "relative_intensity": null, "raman_active": true, "kinetic_energy": "Tl 94%"}, {"frequency_cm-1": 95, "symmetry": "Ag", "relative_intensity": null, "raman_active": true, "kinetic_energy": "Tl 84%"}, {"frequency_cm-1": 99, "symmetry": "B2u (∥ b)", "relative_intensity": 2, "raman_active": false, "kinetic_energy": "Na 59%, Tl 26%, O 15%"}, {"frequency_cm-1": 100, "symmetry": "B2g", "relative_intensity": null, "raman_active": true, "kinetic_energy": "Tl 91%"}, {"frequency_cm-1": 106, "symmetry": "Au", "relative_intensity": null, "raman_active": false, "kinetic_energy": "Na 83%"}, {"frequency_cm-1": 113, "symmetry": "Ag", "relative_intensity": null, "raman_active": true, "kinetic_energy": "Na 83%, Tl 16%"}, {"frequency_cm-1": 115, "symmetry": "B3u (∥ a)", "relative_intensity": 1, "raman_active": false, "kinetic_energy": "Na 55%, Tl 33%"}, {"frequency_cm-1": 116, "symmetry": "Au", "relative_intensity": null, "raman_active": false, "kinetic_energy": "Na 71%, O 26%"}, {"frequency_cm-1": 116, "symmetry": "B3g", "relative_intensity": null, "raman_active": true, "kinetic_energy": "Na 66%, Tl 22%"}, {"frequency_cm-1": 123, "symmetry": "B1g", "relative_intensity": null, "raman_active": true, "kinetic_energy": "Na 98%"}, {"frequency_cm-1": 128, "symmetry": "B2g", "relative_intensity": null, "raman_active": true, "kinetic_energy": "Na 96%"}, {"frequency_cm-1": 134, "symmetry": "B1u (∥ c)", "relative_intensity": 6, "raman_active": false, "kinetic_energy": "Na 74%, Tl 21%"}, {"frequency_cm-1": 144, "symmetry": "B2u (∥ b)", "relative_intensity": 5, "raman_active": false, "kinetic_energy": "Na 63%, O 36%"}, {"frequency_cm-1": 153, "symmetry": "B3u (∥ a)", "relative_intensity": 0, "raman_active": false, "kinetic_energy": "Na 83%"}, {"frequency_cm-1": 156, "symmetry": "B2u (∥ b)", "relative_intensity": 5, "raman_active": false, "kinetic_energy": "Na 93%"}, {"frequency_cm-1": 157, "symmetry": "B3g", "relative_intensity": null, "raman_active": true, "kinetic_energy": "Na 98%"}, {"frequency_cm-1": 160, "symmetry": "B1u (∥ c)", "relative_intensity": 0, "raman_active": false, "kinetic_energy": "Na 92%"}, {"frequency_cm-1": 166, "symmetry": "B2g", "relative_intensity": null, "raman_active": true, "kinetic_energy": "Na 86%"}, {"frequency_cm-1": 170, "symmetry": "Au", "relative_intensity": null, "raman_active": false, "kinetic_energy": "Na 74%, O 25%"}, {"frequency_cm-1": 179, "symmetry": "B1u (∥ c)", "relative_intensity": 3, "raman_active": false, "kinetic_energy": "Na 76%, O 23%"}, {"frequency_cm-1": 184, "symmetry": "Ag", "relative_intensity": null, "raman_active": true, "kinetic_energy": "Na 88%"}, {"frequency_cm-1": 187, "symmetry": "B1g", "relative_intensity": null, "raman_active": true, "kinetic_energy": "Na 99%"}, {"frequency_cm-1": 195, "symmetry": "B2u (∥ b)", "relative_intensity": 8, "raman_active": false, "kinetic_energy": "Na 70%, O 26%"}, {"frequency_cm-1": 197, "symmetry": "Au", "relative_intensity": null, "raman_active": false, "kinetic_energy": "Na 94%", "motion": "stretches Na–O"}, {"frequency_cm-1": 197, "symmetry": "B1u (∥ c)", "relative_intensity": 1, "raman_active": false, "kinetic_energy": "Na 76%, O 23%"}, {"frequency_cm-1": 198, "symmetry": "Ag", "relative_intensity": null, "raman_active": true, "kinetic_energy": "Na 82%, O 15%"}, {"frequency_cm-1": 201, "symmetry": "B3u (∥ a)", "relative_intensity": 21, "raman_active": false, "kinetic_energy": "Na 77%, O 19%"}, {"frequency_cm-1": 203, "symmetry": "Ag", "relative_intensity": null, "raman_active": true, "kinetic_energy": "Na 89%"}, {"frequency_cm-1": 204, "symmetry": "B1g", "relative_intensity": null, "raman_active": true, "kinetic_energy": "Na 95%"}, {"frequency_cm-1": 205, "symmetry": "B3g", "relative_intensity": null, "raman_active": true, "kinetic_energy": "Na 91%"}, {"frequency_cm-1": 208, "symmetry": "B3u (∥ a)", "relative_intensity": 0, "raman_active": false, "kinetic_energy": "Na 81%, O 19%"}, {"frequency_cm-1": 219, "symmetry": "B1u (∥ c)", "relative_intensity": 6, "raman_active": false, "kinetic_energy": "Na 76%, O 17%"}, {"frequency_cm-1": 223, "symmetry": "B2g", "relative_intensity": null, "raman_active": true, "kinetic_energy": "Na 92%"}, {"frequency_cm-1": 224, "symmetry": "B1g", "relative_intensity": null, "raman_active": true, "kinetic_energy": "Na 96%"}, {"frequency_cm-1": 230, "symmetry": "B2g", "relative_intensity": null, "raman_active": true, "kinetic_energy": "Na 98%"}, {"frequency_cm-1": 237, "symmetry": "B3g", "relative_intensity": null, "raman_active": true, "kinetic_energy": "Na 91%"}, {"frequency_cm-1": 250, "symmetry": "B3u (∥ a)", "relative_intensity": 0, "raman_active": false, "kinetic_energy": "Na 85%"}, {"frequency_cm-1": 260, "symmetry": "Ag", "relative_intensity": null, "raman_active": true, "kinetic_energy": "Na 87%"}, {"frequency_cm-1": 274, "symmetry": "B2g", "relative_intensity": null, "raman_active": true, "kinetic_energy": "Na 84%", "motion": "stretches Na–O"}, {"frequency_cm-1": 282, "symmetry": "Au", "relative_intensity": null, "raman_active": false, "kinetic_energy": "O 80%, Na 19%", "motion": "stretches Tl–O and Na–O"}, {"frequency_cm-1": 284, "symmetry": "B2u (∥ b)", "relative_intensity": 100, "raman_active": false, "kinetic_energy": "O 74%, Na 25%", "motion": "stretches Na–O and Tl–O"}, {"frequency_cm-1": 287, "symmetry": "B2u (∥ b)", "relative_intensity": 48, "raman_active": false, "kinetic_energy": "O 77%, Na 22%", "motion": "stretches Na–O"}, {"frequency_cm-1": 290, "symmetry": "B1u (∥ c)", "relative_intensity": 4, "raman_active": false, "kinetic_energy": "O 69%, Na 31%", "motion": "stretches Na–O"}, {"frequency_cm-1": 295, "symmetry": "Au", "relative_intensity": null, "raman_active": false, "kinetic_energy": "O 72%, Na 28%", "motion": "stretches Na–O"}, {"frequency_cm-1": 299, "symmetry": "Au", "relative_intensity": null, "raman_active": false, "kinetic_energy": "O 87%", "motion": "stretches Na–O and Tl–O"}, {"frequency_cm-1": 299, "symmetry": "B3u (∥ a)", "relative_intensity": 37, "raman_active": false, "kinetic_energy": "O 67%, Na 32%", "motion": "stretches Na–O"}, {"frequency_cm-1": 302, "symmetry": "B2u (∥ b)", "relative_intensity": 0, "raman_active": false, "kinetic_energy": "O 78%, Na 21%", "motion": "stretches Na–O"}, {"frequency_cm-1": 305, "symmetry": "B3g", "relative_intensity": null, "raman_active": true, "kinetic_energy": "O 67%, Na 33%", "motion": "stretches Na–O"}, {"frequency_cm-1": 306, "symmetry": "B1g", "relative_intensity": null, "raman_active": true, "kinetic_energy": "O 92%", "motion": "stretches Na–O"}, {"frequency_cm-1": 307, "symmetry": "Ag", "relative_intensity": null, "raman_active": true, "kinetic_energy": "O 65%, Na 35%", "motion": "stretches Na–O"}, {"frequency_cm-1": 307, "symmetry": "B2g", "relative_intensity": null, "raman_active": true, "kinetic_energy": "O 74%, Na 23%", "motion": "stretches Na–O"}, {"frequency_cm-1": 331, "symmetry": "B1u (∥ c)", "relative_intensity": 36, "raman_active": false, "kinetic_energy": "O 82%, Na 16%", "motion": "stretches Na–O"}, {"frequency_cm-1": 333, "symmetry": "B3u (∥ a)", "relative_intensity": 70, "raman_active": false, "kinetic_energy": "O 68%, Na 31%", "motion": "stretches Na–O"}, {"frequency_cm-1": 334, "symmetry": "B2u (∥ b)", "relative_intensity": 0, "raman_active": false, "kinetic_energy": "O 76%, Na 24%", "motion": "stretches Na–O"}, {"frequency_cm-1": 338, "symmetry": "B3u (∥ a)", "relative_intensity": 0, "raman_active": false, "kinetic_energy": "O 92%", "motion": "stretches Na–O"}, {"frequency_cm-1": 340, "symmetry": "Au", "relative_intensity": null, "raman_active": false, "kinetic_energy": "O 87%", "motion": "stretches Na–O"}, {"frequency_cm-1": 348, "symmetry": "B1u (∥ c)", "relative_intensity": 16, "raman_active": false, "kinetic_energy": "O 78%, Na 22%", "motion": "stretches Na–O"}, {"frequency_cm-1": 358, "symmetry": "B3u (∥ a)", "relative_intensity": 16, "raman_active": false, "kinetic_energy": "O 91%", "motion": "stretches Na–O"}, {"frequency_cm-1": 359, "symmetry": "Ag", "relative_intensity": null, "raman_active": true, "kinetic_energy": "O 88%", "motion": "stretches Tl–O and Na–O"}, {"frequency_cm-1": 378, "symmetry": "B1u (∥ c)", "relative_intensity": 14, "raman_active": false, "kinetic_energy": "O 92%", "motion": "stretches Na–O and Tl–O"}, {"frequency_cm-1": 437, "symmetry": "B3u (∥ a)", "relative_intensity": 0, "raman_active": false, "kinetic_energy": "O 96%", "motion": "stretches Tl–O"}, {"frequency_cm-1": 451, "symmetry": "B1u (∥ c)", "relative_intensity": 17, "raman_active": false, "kinetic_energy": "O 93%", "motion": "stretches Tl–O"}, {"frequency_cm-1": 451, "symmetry": "B2g", "relative_intensity": null, "raman_active": true, "kinetic_energy": "O 87%", "motion": "stretches Na–O and Tl–O"}]}, "structure": {"cell": {"a": 11.419, "b": 6.68, "c": 5.347}, "sites": [["Na", "4c", 0.0769, 0.25, 0.2528], ["Na", "8d", 0.1662, -0.0019, 0.7522], ["Tl", "4c", 0.4093, 0.25, 0.7401], ["O", "4a", 0, 0, 0], ["O", "4c", 0.2427, 0.25, 0.4916]], "relaxed_in": "r²SCAN", "starting_structure": "a measured one from the Crystallography Open Database"}, "ground_state": {"method": "r²SCAN", "program": "dft", "energy_above_hull_meV_per_atom": 0, "magnetic_order": "none"}, "notes_on_the_results": {"notes": ["The Born charges, as means over directions and each element's atoms, are 1.04 for Na, 1.45 for Tl and −2.28 for O. A line's dipole needn't follow from the mean Born charges, since their principal values run from 1.10 to 1.67 for Tl and from −4.35 to −1.24 for O."]}, "run_times": {"this_property": ["r²SCAN DFPT Γ-point phonons, permittivity and Born charges with their ground state (24 atoms, 40 k-points, further k-points of its own for the field's response): 1.8 min on 16 vCPUs (Intel Xeon)."]}}